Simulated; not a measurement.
{"formula": "CdBeTe2", "space_group": "I-42d", "property": "point defect", "of": {"defect": "interstitial Te"}, "method": {"name": "r²SCAN+rVV10 supercell at one k-point, searched from several starting structures in PBEsol, corrected for its size, and set against HSE06's band edges", "program": "VASP 6.6.1, with our DFT code for the band edges and the permittivity, and pydefect 0.10.1 for the correction"}, "notes": ["The remaining notes are on the crystal's structure and ground state.", "The gap in r²SCAN+rVV10 is typically 20 to 30% too narrow, by our tests.", "With spin–orbit coupling a gap in r²SCAN+rVV10 is usually too narrow, so it needn't be nearer the real one than the gap without."], "caution": "Some of these results are doubtful; see the notes after them.", "structure": {"cell": {"a": 6.141, "c": 11.774}, "sites": [["Cd", "4a", 0, 0, 0], ["Be", "4b", 0, 0, 0.5], ["Te", "8d", 0.3002, 0.25, 0.125]], "relaxed_in": "r²SCAN+rVV10", "starting_structure": "a calculated one from the Alexandria database"}, "values": {"host_band_gap_eV": 2.73, "stable_charges": [2, 1, 0, -2], "transition_levels": [{"charges": "+2/+1", "above_valence_band_eV": 0.05, "below_conduction_band_eV": 2.68}, {"charges": "+1/0", "above_valence_band_eV": 0.39, "below_conduction_band_eV": 2.34}, {"charges": "0/-2", "above_valence_band_eV": 2.11, "below_conduction_band_eV": 0.62}], "formation_energy_with_fermi_level_at_valence_band_top_eV": {"+2": 2.17, "+1": 2.23, "0": 2.62, "-1": 4.96, "-2": 6.83}, "formation_energy_with_fermi_level_in_mid_gap_eV": 2.62, "growth_for_these_energies": {"favours_the_defect": "most", "chemical_potentials_from_elements_at_0_K_eV": {"Te": 0.0}, "in_equilibrium_with": ["the phases into which the crystal would decompose, in its place", "elemental Te"]}, "opposite_growth": {"chemical_potentials_from_elements_at_0_K_eV": {"Te": -0.92}, "in_equilibrium_with": ["the phases into which the crystal would decompose, in its place", "elemental Be", "solid BeTe from the Materials Project"], "adds_to_formation_energy_eV": 0.92}, "unpaired_electrons": {"+2": 0, "+1": 1, "0": 0, "-2": 0}, "capture_of_a_carrier": {"charge_before": -2, "captures": "hole", "zero_phonon_line_eV": 1.87, "relaxation_energy_eV": 0.52, "mean_phonon_energy_meV": null, "huang_rhys_factor": null, "classical_barrier_to_nonradiative_capture_eV": null, "emission_peak_if_radiative_eV": 1.35, "emission_width_at_300_K_eV": null}}, "ground_state": {"method": "r²SCAN+rVV10", "program": "our DFT code", "energy_above_hull_meV_per_atom": 18, "magnetic_order": "none"}, "notes_on_the_results": {"notes": ["Charges from +2 to −2 were calculated, in a supercell of 48 atoms whose images lie 11.4 Å apart. There, at one mean-value k-point, away from Γ, VASP relaxed a range of defect structures with PBEsol, and then, with r²SCAN+rVV10, the best at each charge that the defect held. A relaxation stops, often at its first step in the second functional, once it is predicted to gain under 4 meV more in the first or 8 meV in the second, and that gain is counted. One that runs out of steps may have up to 50 meV left. The size correction (after Kumagai and Oba) uses a static permittivity of 9.6 to 10.0 by axis.", "Aligned by the mean electrostatic potential, HSE06's valence-band top lies 0.25 eV below r²SCAN+rVV10's, and its conduction-band bottom 0.19 eV above r²SCAN+rVV10's, whose gap is 2.29 eV with the supercell's settings. These values leave out spin–orbit coupling, which narrows the ground state's gap by 0.26 eV. Unless it is said below, a deep level stays put while those edges move, so its depth changes by that edge's shift.", "The level (0/−2) takes more than one electron at once (negative U), and there the charge −1 lies 0.24 eV higher.", "At a charge of −2, it has 2 Be at 2.43 Å and 2 Cd at 2.77 to 3.16 Å, and one Te atom has moved 1.6 Å away from it. At a charge of 0, it has 1 Be at 2.31 Å, 1 Te at 2.69 Å and 2 Cd at 2.98 to 3.28 Å, and one Te atom has moved 1.3 Å away from it. At a charge of +1, with one unpaired electron and 42% of the atoms' spin on one Te, it has 1 Be at 2.32 Å, 1 Te at 2.67 Å and 1 Cd at 3.05 Å, and one Te atom has moved 1.2 Å away from it. At a charge of +2, it has 3 Te at 2.70 to 3.17 Å and 2 Cd at 2.88 to 2.99 Å, and 2 Cd atoms have moved 0.9 to 1.0 Å away from it.", "These energies put the crystal 18 meV per atom above its competing phases of other formulas, which is within the functional's error, so it is taken as level with them, which narrows the chemical potentials' range or fixes them.", "At a charge of −2 the defect can capture a hole from the valence-band top, which frees 1.87 eV. The atoms then move, and give 0.52 eV to phonons, so the emission peaks at 1.35 eV. By the forces that set off that motion, the phonons' mean energy is 16 meV, and so the Huang–Rhys factor is 33. That makes the band 0.21 eV wide at half its height in the cold, and 0.39 eV at 300 K. The two states' parabolas cross 0.88 eV up, which is the classical barrier to capture without light. The atoms can also come to rest in another structure, as the check of that charge shows, and the energy that they give to phonons includes the further fall from there. Any error in HSE06's gap passes into these energies. This capture is at the level (−1/−2), 1.87 eV above the valence-band top and 0.86 eV below the conduction-band bottom. That isn't among the levels above, since the state at a charge of −1 misses being stable by 0.24 eV where it comes nearest. In that state, with one unpaired electron and 53% of the atoms' spin on two Te, it has 1 Be at 2.32 Å and 2 Cd at 2.83 to 2.90 Å, and one Te atom has moved 1.3 Å away from it. One pair of parabolas doesn't describe a move with two such ends, so the phonons' energy, the Huang–Rhys factor, the width and the barrier can't be trusted. In our tests in GaN, this method's emission peaks were 0.15 to 0.9 eV too low.", "That near the valence-band top, and at so high a charge, (+2/+1) may not lie in the gap at all, given the error of the correction for the cell's size. Its structures include those of a second search, for the crystal's doping limits, which chooses its own starting structures and charges. The best structure at a charge of −2 came from the search for a trapped hole, one of whose distortions stays when the hole is taken out. That search was then made again. Each of those new best structures, as PBEsol had it, was also relaxed at the charges beside its own, which gave no clearly lower state in which the defect holds its charge. Such a structure was kept in place of the first search's only if r²SCAN+rVV10 put it over 0.05 eV lower, both with and without the size correction and the band edges' moves. As a check, the structure that traps the hole was relaxed in r²SCAN+rVV10 without it, at a charge of −2. It ended level with the state that is counted, or 0.01 eV below it with the size correction. The values leave that gain out. As a check on the capture, its final charge was relaxed in r²SCAN+rVV10 from the initial charge's structure. It ended in another structure, 0.22 eV above the state that is counted, or 0.16 eV above it with the size correction.", "The level (+2/+1) lies inside r²SCAN's own valence band, and would leave the gap if it moved with that edge to HSE06's. Each charge's spin was chosen at a k-point that splits degenerate levels, and in PBEsol unless another came close there, so a higher one may be the true one. Only its likeliest places were calculated, so a lower one may have been missed. Only the nearest neighbours are listed, so longer bonds may be left out. HSE06 often makes so wide a gap too narrow, by a few tenths of an eV or, in the widest, by over 2 eV, so levels may lie further from one edge or both than is given, and one just inside the true gap may be missed. The edges' error also passes into the formation energies of charged states, and of those with a shallow or localised carrier."], "on_the_method": {"known_error": "This sort of defect wasn't checked systematically, but donors' levels deeper than 0.1 eV were 0.4 eV from measured ones on average, and anion vacancies' 0.6 eV; formation energies were 0.5 eV off for Schottky and Frenkel pairs, nearly all in halides, and a like calculation of neutral oxygen vacancies was 0.8 eV off."}}, "run_times": {"this_property": ["Our DFT code, r²SCAN single point, 2 runs (8 atoms): 7 s (75 k-points) and 13 s (200 k-points) on 4 vCPUs (AMD EPYC).", "Our DFT code, r²SCAN single point with band energies, 3 runs (8 atoms, 75 k-points): from 10 s (bands at 9 k-points) to 19 s (bands at 49 k-points) on 4 vCPUs (AMD EPYC), summing to 39 s.", "Our DFT code, HSE06 single point with band energies (8 atoms, 75 k-points, bands at 3 k-points): 84 s on 16 vCPUs (AMD EPYC).", "Our DFT code, r²SCAN single point with band energies (8 atoms, 5×5×5 k-mesh, bands at 4 k-points): 8 s on 4 vCPUs (AMD EPYC).", "Our DFT code, r²SCAN DFPT Γ-point phonons, permittivity and Born charges with their ground state (8 atoms, 75 k-points, further k-points of its own for the field's response): 38 s on 16 vCPUs (AMD EPYC).", "pydefect, finite-size charge corrections, 42 runs: 2 to 4 s each on 4 vCPUs, summing to 1.8 min.", "A calculation may also rest on runs that weren't added for it.", "Its runs, timed or not, include those on the perfect crystal, and any on an element, but not those behind its hull of competing phases."]}}